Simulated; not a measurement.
{"formula": "Rb3NaMn2Br8", "space_group": "P-3m1", "property": "magnetic ordering temperature, exchange couplings and magnons", "method": {"name": "r²SCAN+U+rVV10 (U = 1.7 eV on Mn) fit to collinear orders' energies, with a classical Monte Carlo", "program": "The DFT code and UppASD 6.0.2", "known_error": "On oxides and fluorides with a U it was mostly too low, and came within a quarter of the measured ordering temperature for 7 of 9 in our first test but only 1 of 11 in a second, where it gave 0.1 to 2 times the measured one, and it was far too high for a ferromagnetic iodide."}, "notes": ["The couplings are from the energies of collinear orders, with the relaxed crystal held. 10 runs were made, in cells of up to 28 atoms. The k-meshes have 9 to 18 points.", "The Curie–Weiss temperature is much rougher than an ordering temperature, and can have the wrong sign where couplings compete.", "A coupling's neighbours are the number of such pairs that an atom of its first site has, on average.", "With the same couplings, quantum spins S would have mean-field and Curie–Weiss temperatures (S + 1)/S times as large as these classical ones.", "With a U the couplings and magnons may still be too strong. Classical spins order too low, which can hide that in the temperature.", "The remaining notes are on the crystal's structure and ground state.", "In our tests on five chlorides and bromides, the gap in r²SCAN with a U was up to 1.5 eV too narrow.", "r²SCAN+U+rVV10 can choose the wrong magnetic order, or give one to a crystal that really has none."], "caution": "Some of these results are doubtful; see the notes after them.", "values": {"neel_temperature_K": 0.82, "mean_field_temperature_K": 2.8, "curie_weiss_temperature_K": -8.3, "model_keeps_the_order": true, "magnon_bandwidth_meV": 0.48, "mean_spins_with_what_they_induce_μB": {"Mn": 5.0}, "chief_couplings": [{"pair": "Mn–Mn", "distance_Å": 5.78, "neighbours": 3, "spins": "67% opposed", "J_meV": -0.1}, {"pair": "Mn–Mn", "distance_Å": 7.38, "neighbours": 3, "spins": "67% opposed", "J_meV": -0.26}, {"pair": "Mn–Mn", "distance_Å": 7.64, "neighbours": 6, "spins": "67% opposed", "J_meV": -0.18}]}, "structure": {"cell": {"a": 7.639, "c": 9.653}, "sites": [["Rb", "1a", 0, 0, 0], ["Rb", "2d", "1/3", "2/3", 0.3953], ["Na", "1b", 0, 0, 0.5], ["Mn", "2d", "1/3", "2/3", 0.8063], ["Br", "2d", "1/3", "2/3", 0.0587], ["Br", "6i", 0.1639, 0.8361, 0.6896]], "relaxed_in": "r²SCAN+U+rVV10 (U = 1.7 eV on Mn)", "starting_structure": "a calculated one from the Alexandria database"}, "ground_state": {"method": "r²SCAN+U+rVV10", "program": "dft", "energy_above_hull_meV_per_atom": 60, "magnetic_order": "antiferromagnetic"}, "notes_on_the_results": {"notes": ["They are fitted to E = −Σ J e·e over pairs of unit vectors, so a positive J favours parallel spins. There are 3 couplings, out to 7.6 Å, which take in those of longer bonds. The fit misses the energies by 0.01 meV per spin, where those energies span 1.4 meV per spin.", "All of one atom's couplings add up to: Mn +0.72 meV. In such a sum each counts as positive where it favours this order. In the model, parallel spins lie 1.4 meV per spin above this order, with the structure held.", "This order isn't quite stable in the model, but cooling it in UppASD finds nothing that is lower by a thousandth of its energy.", "In one direction its order has next to no stiffness, since its layers or chains are hardly coupled or since couplings cancel, and a lone layer or chain of such spins never quite orders. So the Monte Carlo's figure is only an estimate: the temperature at which the order spreads across the finite sample that was simulated, or across one of its layers. Whether and where the real crystal orders would depend on its anisotropy and on quantum fluctuations, which are left out. Couplings that oppose this order cancel 50% of those that favour it. The Monte Carlo's figure is sensitive to errors in that share.", "The magnons are from linear spin-wave theory without anisotropy, and long waves travel at 0.19 km/s in the fastest direction. The long waves' speed in the slowest direction couldn't be settled. But the long waves depend too much on distant couplings for that to be given as a value."]}, "run_times": {"this_property": ["r²SCAN+U+rVV10 single point, 5 runs (28 atoms, 12 k-points, spin-polarised): 12 to 20 s each on 16 vCPUs (Intel Xeon), summing to 71 s.", "r²SCAN+U+rVV10 single point, 5 runs (spin-polarised): from 28 s (14 atoms, 18 k-points) to 44 s (28 atoms, 9 k-points) on 4 vCPUs (Intel Xeon), summing to 3.1 min.", "UppASD, classical Heisenberg Monte Carlo temperature scan with the model's ground state and spin waves (4 spins and 24 couplings per cell, supercells of some thousands of spins): 72 s on 16 vCPUs (AMD EPYC).", "Together these used 51 vCPU-minutes."]}}